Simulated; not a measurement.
{"formula": "ZnMnGa4S8", "space_group": "C2", "property": "refractive index and optical absorption", "method": {"name": "r²SCAN by independent particles, moved to HSE06's gap, without excitons, local fields, phonons or spin–orbit coupling", "program": "dft", "known_error": "We have no test on magnets, and in our tests on 54 other crystals with direct gaps over 1.2 eV, it missed the refractive index measured below the gap by 3% on average."}, "notes": ["In a magnet one shift for all transitions is crude, and those within an ion's own shell, which colour many such crystals, are missing.", "The onsets share the error of HSE06's gap. In our tests on eight chalcogenides of divalent manganese, HSE06 missed the measured gap by 0.3 eV on average, and was about 1 eV too narrow in the one oxide.", "The remaining notes are on the crystal's structure and ground state.", "r²SCAN can choose the wrong magnetic order, or give one to a crystal that really has none."], "caution": "The crystal's structure or ground state is in some doubt; see the notes after the results.", "structure": {"cell": {"a": 7.604, "b": 10.358, "c": 7.605, "beta": 90.03}, "sites": [["Zn", "2a", 0, 0, 0], ["Mn", "2b", 0, 0.4992, 0.5], ["Ga", "2a", 0, 0.4989, 0], ["Ga", "2b", 0, 1.0004, 0.5], ["Ga", "4c", 0.2493, 0.2497, 0.7534], ["S", "4c", 0.001, 0.8708, 0.7453], ["S", "4c", 0.0039, 0.3673, 0.2401], ["S", "4c", 0.241, 0.1322, 0.4994], ["S", "4c", 0.2445, 0.6283, 0.9959]], "relaxed_in": "r²SCAN", "starting_structure": "a guess, made by putting other elements into another crystal's structure, and relaxing or resizing it with learned potentials"}, "values": {"refractive_index_at_long_wavelengths": 2.31, "electronic_permittivity": 5.32, "refractive_index_at_589_nm": 2.4, "birefringence_at_long_wavelengths": 0.006, "birefringence_at_589_nm": 0.007, "abbe_number": 18, "onset_of_direct_absorption_at_1_per_μm_eV": 3.56, "onset_above_band_gap_eV": 0.17, "onset_of_direct_absorption_at_10_per_μm_eV": 4.07, "direct_absorption_at_589_nm_per_μm": 0, "efficiency_of_an_ideal_solar_cell_0.5_μm_thick_by_direct_absorption_percent": 1.1}, "ground_state": {"method": "r²SCAN", "program": "dft", "energy_above_hull_meV_per_atom": 1, "magnetic_order": "antiferromagnetic"}, "notes_on_the_results": {"notes": ["Every transition is moved up by 0.83 eV, which makes the least direct gap 3.39 eV, as in HSE06. That is also its band gap.", "The transition across r²SCAN's least direct gap is weak: its Kane energy 2|p|²/m is 0.65 eV, as a mean over polarisations. The first transition at that point whose mean Kane energy is 1 eV or more lies 0.15 eV higher.", "Some polarisation reaches 1 per μm at 3.48 eV, and at 3.57 eV all of them do, a spread of 0.09 eV. The first polarisation lies at 12° from b and the last at 48° from b, 59° apart.", "Up to 10 eV, the mean ε₂, smoothed, has a peak of 9.1 at 7.5 eV.", "The remaining notes are on the crystal's structure and ground state.", "Without a U, the gap in r²SCAN of a compound with moments on an open d shell can be several times too narrow."]}, "run_times": {"this_property": ["HSE06 single point with band energies (28 atoms, 18 k-points, bands at 8 k-points, spin-polarised): 2.3 min on 32 vCPUs (AMD EPYC).", "r²SCAN single point with independent-particle optics, 2 runs (28 atoms, 64 k-points, spin-polarised): 2.5 min (1 k-point for the optics, 62 empty bands) and 58 min (123 empty bands) on 16 vCPUs (AMD EPYC).", "Together these used 17 vCPU-hours."]}}